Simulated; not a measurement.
{"formula": "C16H26Cl2N2O16", "space_group": "P-1", "property": "Bader charges", "method": {"name": "r²SCAN+rVV10, with Bader's analysis of the density", "program": "our DFT code", "known_error": "In our tests on over 100 crystals, our DFT code's and VASP's mean charges of an element differed by 0.01 e in the median, and by about 0.3 e at most, in perchlorates, where our DFT code's match a calculation with all the electrons."}, "notes": ["Sites are numbered by element in the order of the structure's list, and are given only where an element's atoms differ by 0.05 e or more.", "A Bader charge is not an oxidation state: in a salt it's usually smaller, and in an alloy it also counts how the atoms share the space.", "Our own script averages the atoms' charges, and gives any maximum of the density on a bond between two like atoms of a non-metal or metalloid to those atoms.", "The remaining notes are on the crystal's structure and ground state.", "In a crystal of molecules, the gap in r²SCAN+rVV10 was typically 35 to 45% narrower than by G₀W₀ in our tests."], "caution": "The crystal's structure or ground state is in some doubt; see the notes after the results.", "structure": {"cell": {"a": 7.844, "b": 8.118, "c": 10.314, "alpha": 97.02, "beta": 116.37, "gamma": 104.99}, "sites": [["C", "2i", -0.0055, 0.4216, 0.1966], ["C", "2i", 0.0424, 0.5038, 0.5828], ["C", "2i", 0.231, 0.0729, 0.3848], ["C", "2i", 0.2417, 0.9204, 0.4442], ["C", "2i", 0.2516, 0.0657, 0.2542], ["C", "2i", 0.2718, 0.784, 0.377], ["C", "2i", 0.2966, 0.6267, 0.4318], ["C", "2i", 0.2839, 0.9257, 0.1959], ["H", "2i", 0.0694, 0.4783, 0.8427], ["H", "2i", 0.0697, 0.3825, 0.605], ["H", "2i", 0.1263, 0.706, 0.8449], ["H", "2i", 0.1049, 0.4146, 0.1614], ["H", "2i", 0.1435, 0.3627, 0.397], ["H", "2i", 0.184, 0.6156, 0.6532], ["H", "2i", 0.2118, 1.0259, 0.6052], ["H", "2i", 0.2448, 0.1726, 0.2011], ["H", "2i", 0.3066, 0.9121, 0.0997], ["H", "2i", 0.3638, 0.6581, 0.5535], ["H", "2i", 0.3937, 0.5795, 0.3988], ["H", "2i", 0.4141, 0.4022, 0.7273], ["H", "2i", 0.4217, 0.427, 0.1544], ["O", "2i", 0.2085, 0.2676, 0.9627], ["O", "2i", 0.262, 1.0046, 0.8911], ["O", "2i", 0.2236, 0.2021, 0.7387], ["O", "2i", 0.2246, 0.9151, 0.5667], ["O", "2i", 0.2092, 0.1984, 0.4526], ["O", "2i", 0.2944, 0.7883, 0.2539], ["O", "2i", 0.5222, 0.2852, 0.9761], ["O", "2i", 0.4991, 0.5192, 0.7378], ["N", "2i", 0.1006, 0.4709, 0.3644], ["Cl", "2i", 0.3064, 0.189, 0.8944]], "relaxed_in": "r²SCAN+rVV10", "starting_structure": "a measured one from the Crystallography Open Database"}, "values": {"mean_charges_e": {"C": 0.42, "H": 0.26, "O": -1.13, "N": -1.08, "Cl": 3.3}, "charges_of_unlike_sites_e": {"C1": 0.23, "C2": 0.27, "C3": 0.93, "C4": 0.64, "C5": 0.02, "C6": 0.51, "C7": 0.25, "C8": 0.51, "H1": 0.09, "H2": 0.1, "H3": 0.11, "H4": 0.08, "H5": 0.53, "H6": 0.09, "H7": 0.65, "H8": 0.12, "H9": 0.17, "H10": 0.12, "H11": 0.15, "H12": 0.61, "H13": 0.61, "O1": -1.05, "O2": -1.06, "O3": -1.03, "O4": -1.2, "O5": -1.22, "O6": -1.17, "O7": -1.05, "O8": -1.23}, "mean_basin_volumes_Å3": {"C": 8.5, "H": 4.3, "O": 16.4, "N": 8.8, "Cl": 5.5}}, "ground_state": {"method": "r²SCAN+rVV10", "program": "our DFT code", "energy_above_hull_meV_per_atom": 465, "magnetic_order": "none"}, "notes_on_the_results": {"notes": ["The remaining notes are on the crystal's structure and ground state.", "The crystal's relaxation moved far from the starting structure."]}, "run_times": {"this_property": ["Our DFT code, r²SCAN+rVV10 single point with Bader charges (62 atoms, 75 k-points): 21 s on 16 vCPUs (AMD EPYC)."]}}